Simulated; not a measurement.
{"material": "Ga(010) on TiO₂(100) (rutile structure)", "family": "metal films on oxides and halides", "design": {"metal": "Ga(010)", "substrate": "TiO2(100)"}, "interface": "Ga(010) on TiO₂(100) (rutile structure)", "metal_structure": "α-gallium", "model": "A clean film on a clean face, at 0 K. It is strained to a common cell with at least six of its atoms to a layer, and never to a smaller one or a multiple of that, even where the two lattices match, so it usually meets the face at many different sites. The work of adhesion is the work to part them, or twice the metal's surface energy if that is less. The contact angle follows from it by the Young–Dupré equation.", "method": "r²SCAN+rVV10 with PAW, in the DFT code. The film was then moved to a slab of eight layers, relaxed beforehand in the face's smallest cell. The work to part, the DFT structure and the distances are on those eight layers, and the ceramic's surface energy is on four. Each material's crystal, the ceramic's surface energy, the metal's and an insulator's band edges were calculated once beforehand, and aren't among this design's timed runs. The crystals and edges are from the DFT code, and a surface energy whose method isn't given above is from the DFT code.", "check_against_measurements": {"summary": "The work of adhesion was compared with published wetting, mostly read at second hand (Harding 1970, Ogino 1973, Li 1992, Gladkikh 2015, and others). Nearly all is of liquid drops, whose works were divided by 0.78, the median ratio of the liquids' measured tensions to the calculated surface energies. On 46 pairs, changes were 0.73 J/m² off, against 0.84 for predicting none, but changes of substrate alone were no better than predicting none, and Fe, Co and Ni on silica came out about 1 J/m² too low. So the least change is supported only for a change of metal. A single contact angle, fitted to all pairs, does better, at 0.60. Pairs that reacted in the laboratory were left out, though some are allowed here, such as Ti on MgO. The angle was not scored, and the height and the barrier are unchecked. Three pairs that were found later, on Y₂O₃ and BaTiO₃, were missed by 0.4 to 0.6 J/m², and leave those figures nearly as they are. Only 16 of the listed crystals were compared, so the rest are unchecked, as are films of Sb, Bi and compounds.", "properties": {"work of adhesion": {"bar": "missed, with an error in a change of 0.73 J/m² where at most 0.45 was allowed, and 73% of signs right where 80% were needed", "least_change_taken_as_resolved": "0.8 J/m²"}}, "failed": {"a work of adhesion's change between two substrates": "an error in a change of 0.68 J/m², against a bar of 0.45 and 0.60 for predicting no change"}}, "known_limit": "The work to part is the strained film's, while the metal's surface energy is the unstrained one. The contact angle, the cap on the work of adhesion and any interface energy therefore mix the two, and may be biased where the strain changes the film's area by over 5%, as it does in this cell. The size of that bias wasn't calculated.", "warnings": ["There is no Hubbard U, and no spin unless the metal is a magnet, so electrons that pass to the oxide's cations are poorly described."], "caution": "Some of these results are doubtful; see the notes after them.", "work_of_adhesion_J_per_m2": 0.82, "work_to_part_J_per_m2": 0.82, "work_to_part_before_sides_relax_J_per_m2": null, "work_to_part_by_PET_MAD_J_per_m2": null, "given_back_as_sides_relax_J_per_m2": null, "contact_angle_degrees": null, "metal_surface_energy_J_per_m2": 1.32, "ceramic_surface_energy_mean_of_both_faces_J_per_m2": 1.16, "first_layer_above_highest_ceramic_atom_angstrom": 1.56, "first_layer_to_nearest_ceramic_atom": {"Ga–O": {"least_angstrom": 1.91, "mean_angstrom": 2.24, "film_atoms": 6, "film_atoms_near_the_least": 4, "near_means_within_angstrom": 0.35}, "Ga–Ti": {"least_angstrom": 3.34, "mean_angstrom": 3.44, "film_atoms": 6, "film_atoms_near_the_least": 6, "near_means_within_angstrom": 0.35}}, "in_the_top_angstrom_of_a_cell_of_the_bare_face": "1 O and 1 Ti", "area_angstrom2": 54.1, "film_principal_strains": [-0.0342, -0.0676], "angle_as_laid_between_film_shortest_in_plane_bond_and_face_shortest_repeat_degrees": 12.0, "k_mesh": [5, 3, 1], "electron_barrier_with_HSE06_edges_eV": null, "ceramic_HSE06_gap_on_its_mesh_eV": 3.39, "barrier_range_over_the_middle_atoms_eV": null, "barrier_definition": "The bulk's HSE06 conduction edge, lined up on the electrostatic potential at the slab's middle atoms, less the slab's r²SCAN+rVV10 Fermi level. The range is the span of those atoms' line-ups. That span is between single sites of a thin, relaxed slab, and isn't the mean's error. In 173 test designs the innermost atoms alone moved the mean by at most about 0.25 eV.", "bulk_HSE06_and_r2SCAN_edges_seconds_on_16_CPUs": 7, "crystals": ["Ga is indexed in Cmce, with a = 4.461 Å, b = 7.564 Å, c = 4.491 Å, as DFT relaxed it."], "structure_relaxed_by_PET_MAD": {"cell_angstrom": [[0.0, -5.904, 0.0], [9.167, -2.952, 0.0], [0.0, 0.0, 30.852]], "elements": ["O", "O", "O", "O", "Ti", "Ti", "Ti", "Ti", "O", "O", "O", "O", "O", "O", "O", "O", "Ti", "Ti", "Ti", "Ti", "O", "O", "O", "O", "O", "O", "O", "O", "Ti", "Ti", "Ti", "Ti", "O", "O", "O", "O", "O", "O", "O", "O", "Ti", "Ti", "Ti", "Ti", "O", "O", "O", "O", "Ga", "Ga", "Ga", "Ga", "Ga", "Ga", "Ga", "Ga", "Ga", "Ga", "Ga", "Ga", "Ga", "Ga", "Ga", "Ga", "Ga", "Ga", "Ga", "Ga", "Ga", "Ga", "Ga", "Ga", "Ga", "Ga", "Ga", "Ga", "Ga", "Ga", "Ga", "Ga", "Ga", "Ga", "Ga", "Ga"], "positions_angstrom": [[1.616, -5.904, 5.5], [1.616, -2.952, 5.5], [6.199, -5.904, 5.5], [6.199, -2.952, 5.5], [2.113, -4.427, 6.474], [2.113, -1.476, 6.474], [6.697, -4.427, 6.474], [6.697, -7.379, 6.474], [3.302, -5.904, 7.274], [3.302, -2.952, 7.274], [7.886, -5.904, 7.274], [7.886, -2.952, 7.274], [0.923, -4.428, 7.854], [0.923, -1.476, 7.854], [5.506, -4.428, 7.854], [5.506, -7.38, 7.854], [4.449, -5.903, 8.718], [4.449, -2.951, 8.718], [9.032, -5.903, 8.718], [9.032, -2.951, 8.718], [3.686, -4.428, 9.639], [3.686, -1.476, 9.639], [8.27, -4.428, 9.639], [8.27, -7.38, 9.639], [1.396, -5.905, 10.254], [1.398, -2.951, 10.252], [5.982, -5.903, 10.145], [5.983, -2.95, 10.144], [2.2, -4.424, 11.103], [2.201, -1.474, 11.106], [6.803, -4.422, 10.971], [6.804, -7.373, 10.97], [3.219, -5.898, 12.098], [3.219, -2.952, 12.103], [7.814, -5.902, 11.932], [7.82, -2.949, 11.92], [0.948, -4.424, 12.598], [0.95, -1.48, 12.603], [5.618, -4.417, 12.47], [5.616, -7.383, 12.472], [4.611, -5.9, 13.248], [4.602, -2.946, 13.267], [8.993, -5.903, 13.298], [9.001, -2.95, 13.276], [4.357, -4.428, 14.552], [4.309, -1.457, 14.53], [8.252, -4.417, 14.384], [8.254, -7.388, 14.375], [4.729, -4.513, 16.421], [1.728, -1.565, 15.71], [8.146, -7.516, 16.291], [7.781, -4.332, 16.243], [4.374, -7.267, 16.44], [1.676, -4.415, 15.732], [2.953, -3.061, 17.728], [0.419, -0.226, 17.777], [6.442, -6.076, 17.658], [6.169, -2.764, 17.668], [2.87, -5.712, 17.805], [9.43, -5.818, 17.705], [6.512, -3.207, 20.145], [3.457, -6.159, 20.145], [0.401, -3.207, 20.145], [5.993, -5.657, 20.145], [2.937, -2.705, 20.145], [9.048, -8.609, 20.145], [4.984, -1.731, 21.57], [1.929, -4.683, 21.57], [8.04, -4.683, 21.57], [4.465, -4.181, 21.57], [1.409, -1.229, 21.57], [7.52, -7.133, 21.57], [4.984, -4.683, 23.927], [1.929, -1.731, 23.927], [8.04, -7.635, 23.927], [7.52, -4.181, 23.927], [4.465, -7.133, 23.927], [1.409, -4.181, 23.927], [3.457, -3.207, 25.352], [0.401, -0.255, 25.352], [6.512, -6.159, 25.352], [5.993, -2.705, 25.352], [2.937, -5.657, 25.352], [9.048, -5.657, 25.352]]}, "structure_relaxed_by_DFT": {"cell_angstrom": [[0.0, -5.904, 0.0], [9.167, -2.952, 0.0], [0.0, 0.0, 40.04]], "elements": ["O", "O", "O", "O", "Ti", "Ti", "Ti", "Ti", "O", "O", "O", "O", "O", "O", "O", "O", "Ti", "Ti", "Ti", "Ti", "O", "O", "O", "O", "O", "O", "O", "O", "Ti", "Ti", "Ti", "Ti", "O", "O", "O", "O", "O", "O", "O", "O", "Ti", "Ti", "Ti", "Ti", "O", "O", "O", "O", "O", "O", "O", "O", "Ti", "Ti", "Ti", "Ti", "O", "O", "O", "O", "O", "O", "O", "O", "Ti", "Ti", "Ti", "Ti", "O", "O", "O", "O", "O", "O", "O", "O", "Ti", "Ti", "Ti", "Ti", "O", "O", "O", "O", "O", "O", "O", "O", "Ti", "Ti", "Ti", "Ti", "O", "O", "O", "O", "Ga", "Ga", "Ga", "Ga", "Ga", "Ga", "Ga", "Ga", "Ga", "Ga", "Ga", "Ga", "Ga", "Ga", "Ga", "Ga", "Ga", "Ga", "Ga", "Ga", "Ga", "Ga", "Ga", "Ga", "Ga", "Ga", "Ga", "Ga", "Ga", "Ga", "Ga", "Ga", "Ga", "Ga", "Ga", "Ga"], "positions_angstrom": [[1.622, -5.967, 5.51], [1.622, -3.015, 5.51], [-2.97, -3.015, 5.516], [-2.97, -0.064, 5.516], [2.126, -4.491, 6.482], [2.127, -1.539, 6.481], [-2.464, -1.539, 6.487], [-2.464, 1.413, 6.486], [3.32, -5.967, 7.266], [3.32, -3.015, 7.266], [-1.264, -3.015, 7.266], [-1.264, -0.063, 7.266], [0.9, -4.488, 17.087], [0.9, -1.534, 17.086], [-3.752, -1.536, 17.079], [-3.751, 1.418, 17.08], [4.471, -5.962, 17.898], [4.471, -3.011, 17.899], [-0.041, -3.01, 17.867], [-0.043, -0.059, 17.87], [3.62, -4.486, 18.928], [3.621, -1.535, 18.931], [-0.906, -1.537, 18.849], [-0.907, 1.42, 18.848], [1.35, -5.963, 19.47], [1.353, -3.008, 19.466], [-3.227, -3.008, 19.329], [-3.221, -0.058, 19.322], [2.228, -4.484, 20.257], [2.231, -1.536, 20.259], [-2.329, -1.534, 20.092], [-2.331, 1.418, 20.09], [3.173, -5.956, 21.337], [3.172, -3.01, 21.347], [-1.404, -3.01, 21.131], [-1.394, -0.056, 21.113], [0.884, -4.484, 21.794], [0.885, -1.543, 21.802], [-3.593, -1.513, 21.624], [-3.601, 1.416, 21.617], [4.635, -5.95, 22.398], [4.615, -2.999, 22.438], [-0.199, -3.013, 22.466], [-0.174, -0.06, 22.424], [4.394, -4.48, 23.74], [4.392, -1.499, 23.722], [-0.946, -1.529, 23.557], [-0.943, 1.4, 23.552], [0.864, -4.489, 12.47], [0.864, -1.538, 12.47], [-3.708, -1.538, 12.466], [-3.709, 1.414, 12.466], [4.512, -5.965, 13.31], [4.512, -3.013, 13.309], [-0.096, -3.013, 13.327], [-0.095, -0.061, 13.326], [3.632, -4.489, 14.248], [3.631, -1.537, 14.246], [-0.966, -1.537, 14.254], [-0.967, 1.414, 14.254], [1.329, -5.964, 14.77], [1.328, -3.013, 14.771], [-3.249, -3.013, 14.781], [-3.25, -0.06, 14.782], [2.243, -4.488, 15.588], [2.242, -1.536, 15.588], [-2.367, -1.536, 15.629], [-2.367, 1.416, 15.63], [3.141, -5.964, 16.556], [3.141, -3.011, 16.556], [-1.422, -3.012, 16.568], [-1.423, -0.06, 16.57], [0.935, -4.491, 7.87], [0.935, -1.539, 7.869], [-3.652, -1.539, 7.875], [-3.653, 1.413, 7.875], [4.46, -5.967, 8.727], [4.459, -3.015, 8.727], [-0.116, -3.015, 8.717], [-0.116, -0.063, 8.717], [3.635, -4.491, 9.619], [3.635, -1.539, 9.619], [-0.945, -1.539, 9.614], [-0.944, 1.413, 9.615], [1.354, -5.966, 10.171], [1.354, -3.014, 10.17], [-3.229, -3.014, 10.166], [-3.229, -0.062, 10.166], [2.191, -4.49, 11.056], [2.191, -1.538, 11.057], [-2.377, -1.538, 11.038], [-2.377, 1.414, 11.038], [3.167, -5.966, 11.943], [3.168, -3.014, 11.942], [-1.418, -3.014, 11.936], [-1.418, -0.062, 11.936], [4.821, -4.606, 25.604], [1.731, -1.551, 24.859], [8.142, -7.625, 25.462], [7.7, -4.344, 25.398], [4.376, -7.217, 25.623], [1.728, -4.374, 24.833], [3.011, -3.063, 26.899], [0.41, -0.306, 26.964], [6.552, -6.142, 26.889], [6.055, -2.776, 26.888], [2.842, -5.675, 26.996], [9.413, -5.881, 26.866], [6.526, -3.211, 29.332], [3.471, -6.163, 29.332], [0.415, -3.211, 29.332], [6.007, -5.661, 29.332], [2.951, -2.709, 29.332], [9.062, -8.613, 29.332], [4.999, -1.735, 30.757], [1.943, -4.687, 30.757], [8.054, -4.687, 30.757], [4.479, -4.185, 30.757], [1.424, -1.233, 30.757], [7.535, -7.137, 30.757], [4.999, -4.687, 33.114], [1.943, -1.735, 33.114], [8.054, -7.639, 33.114], [7.535, -4.185, 33.114], [4.479, -7.137, 33.114], [1.424, -4.185, 33.114], [3.471, -3.211, 34.538], [0.415, -0.259, 34.538], [6.526, -6.163, 34.538], [6.007, -2.709, 34.538], [2.951, -5.661, 34.538], [9.062, -5.661, 34.538]]}, "notes_on_the_results": {"warnings": ["The ceramic's top, from which the height is taken, is at its highest O, and 0.28 Å above the bare face's. Of the atoms in its outer 1 Å, 2 of 4 O have risen by 0.26 to 0.28 Å. The rest have kept their heights within 0.1 Å.", "The energies of rutile's (100) slabs converge slowly with their thickness, and no thicker one was tried under this film.", "Ga(010) is a costly face of α-Ga (1.32 J/m², against 0.75 for (100) by the same method), so it overstates how strongly gallium can hold."], "why_null": "work_to_part_before_sides_relax_J_per_m2, work_to_part_by_PET_MAD_J_per_m2 and given_back_as_sides_relax_J_per_m2 weren't calculated for the slabs that give the work to part. Values of contact_angle_degrees, electron_barrier_with_HSE06_edges_eV and barrier_range_over_the_middle_atoms_eV that aren't known to be sound are left out."}, "run_times": ["search of a film's placings with PET-MAD (84 atoms): 71 s on 16 vCPUs (AMD EPYC).", "r²SCAN+rVV10 relaxation of a slab, 5 runs (36 to 84 atoms): 85 to 464 s each on 16 vCPUs (AMD EPYC, Intel Xeon).", "r²SCAN+rVV10 relaxation of a joined cell (132 atoms): 419 s on 16 vCPUs (Intel Xeon).", "r²SCAN+rVV10 relaxation of a bare slab, 2 runs (96 atoms): 94 to 438 s each on 16 vCPUs (Intel Xeon).", "r²SCAN+rVV10 relaxation of a bare film in the DFT code, 2 runs (36 atoms): 34 to 281 s each on 16 vCPUs (Intel Xeon)."]}